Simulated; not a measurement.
{"formula": "Hf4Mn3Co", "space_group": "P2/m", "property": "plasma frequency and Fermi velocity", "method": {"name": "r²SCAN", "program": "The DFT code and BoltzTraP2 26.3.1", "known_error": "In our tests on 28 metals, its plasma frequencies missed the measured ones by 13% in the median and were mostly too high, most of all in the magnets Fe and FeSn, at 1.7 and 2.6 times the measured."}, "notes": ["BoltzTraP2 interpolated the bands from 1550 irreducible k-points. The sums over the Fermi surface are at 300 K, without spin–orbit coupling. The plasma frequency is Drude's, unscreened. All electrons are taken to have one mean free path λ, which isn't calculated. Correlations that make electrons heavier are left out.", "These are the figures of the magnetic order that is given, and can change much with that order.", "The remaining notes are on the crystal's structure and ground state.", "r²SCAN puts the magnetic metals Cr, Fe and Co too low in energy beside many of their compounds, so one that has been made can seem unstable, most of all where that element is among its competing phases.", "r²SCAN can give a metal moments that are too large, or that the real one lacks, and can choose the wrong order.", "r²SCAN's large moments on Mn made several metals' volumes over 5% too large in our tests."], "caution": "The crystal's structure or ground state is in some doubt; see the notes after the results.", "values": {"plasma_frequency_eV": 2.29, "rms_fermi_velocity_1e5_m_per_s": 2.14, "resistivity_times_mean_free_path_1e-16_ohm_m2": 22.3, "lowest_plasma_frequency_eV": 1.87, "highest_plasma_frequency_eV": 2.77, "resistivity_times_mean_free_path_along_best_axis_1e-16_ohm_m2": 16.4, "resistivity_times_mean_free_path_along_worst_axis_1e-16_ohm_m2": 33.2}, "structure": {"cell": {"a": 4.752, "b": 3.116, "c": 9.403, "beta": 96.22}, "sites": [["Hf", "1a", 0, 0, 0], ["Hf", "1c", 0, 0, 0.5], ["Hf", "2m", 0.4595, 0, 0.2617], ["Mn", "1e", 0.5, 0.5, 0], ["Mn", "2n", 0.0715, 0.5, 0.7599], ["Co", "1h", 0.5, 0.5, 0.5]], "relaxed_in": "r²SCAN", "starting_structure": "a calculated one from the Alexandria database"}, "ground_state": {"method": "r²SCAN", "program": "dft", "energy_above_hull_meV_per_atom": 111, "magnetic_order": "antiferromagnetic", "kind_of_order_is_decided_in_this_method": false}, "notes_on_the_results": {"notes": ["The plasma frequency is 2.77 eV along b, 2.13 at 22° from a and 1.87 along [101], with a root mean square of 2.29. On their own k-mesh, these sums have 0.76 states per eV and atom at the Fermi level.", "The resistivity times λ is 16.4 × 10⁻¹⁶ Ω m² along b, 23.1 at 28° from [10−1] and 33.2 at 8° from [101], with a harmonic mean of 22.3.", "The remaining notes are on the crystal's structure and ground state.", "The crystal's relaxation began in space group Pmmm with 8 atoms in the primitive cell, and didn't keep that symmetry.", "The magnetic order is undecided, since the lowest states are too close to rank with confidence.", "Against the structure on which the magnetic orders were first compared, the lowest one's relaxation strains the crystal by up to 7.7% and shifts atoms by up to 0.33 Å."]}, "run_times": {"this_property": ["r²SCAN single point with band energies, 11 runs (16 atoms, 320 k-points, spin-polarised): from 69 s (bands at 80 k-points) to 2.4 min (bands at 320 k-points) on 16 vCPUs (AMD EPYC), summing to 20 min.", "BoltzTraP2, band interpolation and Boltzmann transport, 4 runs (16 atoms, 22 bands): from 5 s (80 irreducible k-points) to 14 s (1,550 irreducible k-points) on 4 vCPUs (AMD EPYC), summing to 29 s.", "Together these used 5.5 vCPU-hours."]}}